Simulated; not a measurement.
{"formula": "Ni2Pt9Au", "space_group": "P4/mmm", "property": "magnetic moments under pressure", "method": {"name": "r²SCAN, from cells of slightly less and more volume with the shape and atoms relaxed, at 0 K", "program": "dft", "known_error": "In our tests of r²SCAN on three strongly magnetic metals, the net moment's fall with pressure was within 12% of the measured one in two of them, but three times too small in YFe₂, and in 29 crystals whose d ln m/d ln V was 1 or more, another meta-GGA found no magnetic order in half, and typically differed by a factor of two in the rest."}, "notes": ["The values leave out spin–orbit coupling.", "The remaining notes are on the crystal's structure and ground state.", "r²SCAN can give a metal moments that are too large, or that the real one lacks, and can choose the wrong order."], "caution": "Some of these results are doubtful; see the notes after them.", "structure": {"cell": {"a": 3.892, "c": 11.724}, "sites": [["Ni", "2g", 0, 0, 0.3364], ["Pt", "1c", 0.5, 0.5, 0], ["Pt", "2e", 0, 0.5, 0.5], ["Pt", "2h", 0.5, 0.5, 0.3389], ["Pt", "4i", 0, 0.5, 0.1774], ["Au", "1a", 0, 0, 0]], "relaxed_in": "r²SCAN", "starting_structure": "a calculated one from the Alexandria database"}, "values": {"log_moment_slope_with_log_volume": 0.94, "hydrostatic_bulk_modulus_GPa": 245}, "ground_state": {"method": "r²SCAN", "program": "dft", "energy_above_hull_meV_per_atom": 34, "magnetic_order": "antiferromagnetic"}, "notes_on_the_results": {"notes": ["Those differ slightly, which adds to the error of any difference between the runs, and can by itself fail a check.", "With 2% less and more volume (steps of 0.02 in ln V), and the shape and atoms relaxed, in the same magnetic order, the pressure changes by +5.17 and −4.64 GPa, which is a bulk modulus of 245 GPa. Each 1% of volume changes a by 0.33% and c by 0.34%.", "The integral of the spin density's size, which is 0.24 μB per atom, changes by −1.94% when squeezed and by +1.84% when stretched, so d ln m/d ln V is 0.94.", "Its elastic constants didn't settle whether the structure is mechanically stable, and these results are for it with its symmetry kept."]}, "run_times": {"this_property": ["r²SCAN relaxation in a fixed cell, 4 runs (24 atoms, 294 k-points, spin-polarised): from 5.0 min (3 steps) to 7.8 min (5 steps) on 16 vCPUs (Intel Xeon), summing to 25 min.", "r²SCAN relaxation in a fixed cell (24 atoms, 294 k-points, spin-polarised, 2 steps): 87 s on 16 vCPUs (Intel Xeon).", "Together these used 7.1 vCPU-hours."]}}